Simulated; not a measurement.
{"material": "amorphous As₂₇In₁₈Ge₁₀Se₄₅", "family": "selector and phase-change alloys", "design": {"base": "Se", "second": "As", "second_percent": 27, "third": "In", "third_percent": 18, "fourth": "Ge", "fourth_percent": 10}, "nominal_atomic_percent": {"As": 27.0, "Ge": 10.0, "In": 18.0, "Se": 45.0}, "method": "One cell of this glass, which learned potentials quenched from the melt and DFT then relaxed. One cell's values scatter about the glass's. The melts were cooled under a load, which was chosen to bring six trial glasses near their measured densities. So fast a quench leaves more disorder than a real glass has, and the composition may really crystallise or unmix. VASP then calculated the cells in r²SCAN+rVV10 at one k-point, without spin. A cell counts as relaxed if no force is over 0.15 eV/Å. A learned potential proposes how the ions follow a strain or a field, and directions in which it slides are pinned. That can leave one cell's modulus a fifth too high. The moduli are Voigt's averages, an upper bound. Neighbours are counted within 0.4 Å of the sum of their covalent radii but not across four-membered rings, and their means are over the atoms. The mean bond length averages each kind of bond's median. The formation energy is from the elements' crystals and molecules, whose runs had their own cutoff and k-meshes, with no correction. The electrons' responses are plain r²SCAN's. The spectrum is of independent electrons on a finer mesh, with the empty bands raised by HSE06's shift. Tauc's line is fitted where α is 100,000 to 400,000 per cm. The index is at 1550 nm, from that spectrum alone. The index leaves out the defects' absorption, below the Tauc gap or under 0.25 eV in r²SCAN. A nearly gapless cell's index can be a fifth from the others'.", "check_against_measurements": {"summary": "Against measurements on chalcogenide films and glasses, this method's mean error, and its root-mean-square error in a change, were: density 3% low and 4% (32 cases, and 1 with no value); Young's modulus 14% low and 20% (32 cases); index 7% high and 11% (18 cases); dielectric constant κ 4% high and 24% (8 cases, and 2 with no value); Tauc gap 22% low and 29% (27 cases). Over amorphous materials of all sorts, they were 1% high and 2% for 50 bond lengths, and 1% high and 13% for 53 coordination numbers. Between like materials the Tauc gap did no better than predicting no change. There were too few cases to judge dielectric constant κ. No formation energy or thermal conductivity was compared.", "properties": {"density": {"bar": "met", "least_change_taken_as_resolved": "10%"}, "Young's modulus": {"bar": "missed, with an error in a change of 20%, against a bar of 13% and 44% for predicting no change", "least_change_taken_as_resolved": "22%"}, "refractive index": {"bar": "missed, with an error in a change of 11%, against a bar of 3.5% and 22% for predicting no change", "least_change_taken_as_resolved": "13%"}, "mean bond length": {"bar": "missed, with an error in a change of 2.7% among films, against a bar of 2% and 22% for predicting no change", "least_change_taken_as_resolved": "4%"}, "mean coordination number": {"bar": "missed, with an error in a change of 13% (15% among films), against a bar of 10% and 69% for predicting no change", "least_change_taken_as_resolved": "17%"}}, "failed": {"Tauc gap, between like materials": "an error in a change of 29%, against a bar of 9% and 24% for predicting no change"}}, "atoms_in_the_cell": {"As": 28, "Ge": 10, "In": 18, "Se": 46}, "density_g_per_cm3": 5.027, "youngs_modulus_gpa": 26.898, "mean_coordination": 3.039, "mean_bond_length_angstrom": 2.55, "formation_energy_ev_per_atom": -0.239, "bulk_modulus_gpa": 24.111, "shear_modulus_gpa": 10.234, "failures": [], "structure_from_the_learned_potential": {"cubic_cell_side_angstrom": 14.082, "positions_angstrom": {"As": [[4.977, 4.4, 5.331], [2.469, 9.466, 13.58], [7.9, 5.349, 3.667], [0.455, 1.137, 5.793], [3.039, 3.019, 4.825], [9.619, 9.761, 5.706], [5.777, 4.289, 2.959], [13.841, 10.672, 5.378], [1.778, 9.192, 1.888], [1.623, 11.608, 2.416], [11.128, 10.117, 11.856], [12.394, 11.213, 9.412], [1.973, 2.661, 7.046], [8.873, 10.433, 10.916], [0.159, 9.809, 12.422], [0.566, 10.004, 9.907], [0.235, 4.48, 6.789], [2.687, 0.772, 12.845], [2.72, 11.849, 0.16], [6.438, 2.404, 5.386], [9.444, 4.378, 1.973], [2.378, 3.137, 13.464], [4.564, 0.734, 0.501], [3.154, 2.415, 1.668], [12.69, 2.651, 6.436], [9.127, 13.185, 8.854], [3.774, 11.734, 3.705], [12.982, 12.238, 0.573]], "Ge": [[11.85, 4.613, 10.726], [9.553, 12.142, 6.539], [4.656, 12.533, 1.54], [11.592, 12.368, 12.643], [11.986, 9.078, 6.055], [14.013, 7.378, 11.947], [7.121, 13.783, 7.532], [6.647, 9.521, 6.794], [1.454, 4.882, 4.722], [12.959, 12.125, 7.118]], "In": [[0.078, 0.4, 13.93], [7.429, 9.773, 2.623], [9.098, 7.462, 13.772], [12.771, 6.799, 2.998], [5.677, 6.657, 9.053], [11.904, 1.415, 10.311], [9.638, 7.419, 8.898], [8.821, 3.252, 9.349], [5.118, 3.225, 10.583], [2.69, 6.203, 10.935], [10.369, 0.851, 0.787], [6.717, 2.453, 13.857], [2.68, 12.256, 7.26], [4.357, 9.982, 10.237], [13.416, 2.717, 2.488], [3.689, 7.67, 3.494], [7.827, 10.893, 13.342], [5.297, 13.628, 10.741]], "Se": [[7.598, 7.18, 7.269], [11.857, 6.344, 12.337], [1.715, 9.931, 6.522], [0.494, 6.775, 9.724], [5.298, 11.534, 12.195], [13.719, 3.281, 10.191], [3.223, 1.183, 10.46], [10.285, 3.008, 11.646], [7.22, 4.946, 10.508], [2.196, 6.997, 5.437], [4.455, 8.831, 7.856], [6.47, 2.031, 7.815], [11.727, 13.31, 2.275], [13.161, 13.371, 11.042], [10.454, 9.759, 0.07], [10.808, 5.072, 8.582], [5.349, 12.437, 8.389], [11.458, 13.321, 5.735], [7.704, 13.153, 5.337], [3.486, 13.616, 5.148], [8.394, 8.085, 11.11], [8.454, 3.695, 5.346], [2.301, 11.706, 10.052], [10.213, 1.168, 8.227], [12.408, 2.489, 0.085], [7.061, 12.223, 1.515], [4.584, 6.0, 1.784], [5.961, 8.705, 4.472], [11.626, 2.887, 4.29], [0.436, 13.823, 7.797], [8.142, 1.699, 1.817], [8.252, 4.847, 13.998], [0.621, 5.059, 2.437], [10.381, 6.69, 1.938], [3.756, 4.778, 8.922], [6.794, 8.613, 0.365], [9.822, 10.344, 3.428], [7.052, 1.399, 11.317], [9.592, 13.606, 12.719], [4.553, 4.101, 13.035], [1.538, 6.29, 13.291], [4.812, 7.673, 11.41], [11.903, 8.81, 8.484], [12.124, 6.784, 5.494], [1.339, 0.948, 2.308], [13.504, 8.928, 1.785]]}}, "structure_relaxed_by_dft": {"cubic_cell_side_angstrom": 14.121, "positions_angstrom": {"As": [[5.007, 4.35, 5.137], [2.489, 9.465, 13.589], [7.764, 5.357, 3.307], [0.527, 1.077, 5.907], [3.057, 2.924, 4.724], [9.664, 9.809, 5.725], [5.625, 4.16, 2.73], [13.881, 10.749, 5.449], [1.75, 9.157, 1.852], [1.566, 11.556, 2.445], [11.123, 10.161, 11.973], [12.407, 11.174, 9.458], [2.091, 2.684, 7.021], [8.88, 10.468, 10.989], [0.163, 9.792, 12.502], [0.548, 9.964, 9.952], [0.314, 4.502, 6.806], [2.725, 0.581, 12.813], [2.677, 11.861, 0.231], [6.661, 2.467, 5.137], [9.463, 4.285, 1.86], [2.146, 2.943, 13.205], [4.371, 0.917, 0.51], [2.895, 2.63, 1.534], [12.816, 2.627, 6.517], [9.037, 13.263, 8.911], [3.729, 11.719, 3.695], [13.092, 12.219, 0.595]], "Ge": [[11.834, 4.606, 10.868], [9.599, 12.17, 6.636], [4.528, 12.759, 1.597], [11.625, 12.43, 12.746], [12.057, 9.138, 6.11], [0.021, 7.329, 12.106], [7.106, 13.833, 7.476], [6.66, 9.539, 6.793], [1.493, 4.827, 4.695], [13.043, 12.158, 7.226]], "In": [[0.331, 0.274, 14.051], [7.349, 10.131, 2.738], [9.191, 7.586, 0.403], [12.676, 6.851, 3.115], [5.725, 6.646, 9.032], [11.917, 1.406, 10.351], [9.569, 7.433, 9.116], [8.757, 3.097, 9.548], [4.955, 3.006, 10.139], [2.889, 5.968, 11.163], [10.58, 0.835, 0.885], [6.824, 2.625, 13.619], [2.798, 12.207, 7.357], [4.4, 9.905, 10.393], [13.351, 2.681, 2.545], [3.771, 7.636, 3.31], [7.789, 11.07, 13.387], [4.972, 13.632, 10.551]], "Se": [[7.687, 7.214, 7.304], [11.95, 6.354, 12.461], [1.701, 9.923, 6.551], [0.733, 6.788, 9.915], [5.269, 11.633, 12.218], [13.701, 3.305, 10.223], [3.228, 1.089, 9.515], [10.312, 2.941, 11.796], [7.1, 4.807, 10.507], [2.459, 6.869, 5.365], [4.489, 8.885, 7.942], [6.535, 2.05, 7.538], [11.88, 13.254, 2.347], [13.17, 13.438, 11.148], [10.523, 9.857, 0.181], [10.748, 5.098, 8.762], [5.526, 12.233, 8.29], [11.508, 13.366, 5.866], [7.83, 13.164, 5.317], [3.532, 13.559, 5.197], [8.457, 8.118, 11.338], [8.421, 4.089, 5.284], [2.319, 11.626, 10.128], [10.202, 1.206, 8.267], [12.606, 2.381, 0.053], [6.95, 12.528, 1.509], [4.59, 5.967, 1.535], [5.999, 8.705, 4.448], [11.63, 2.776, 4.443], [0.527, 13.808, 7.922], [8.536, 1.998, 1.942], [8.482, 5.165, 13.896], [0.471, 5.066, 2.497], [10.134, 7.148, 2.854], [3.771, 4.92, 8.67], [6.813, 8.854, 0.508], [9.731, 10.791, 3.573], [6.927, 1.212, 10.905], [9.6, 13.629, 12.924], [4.237, 4.026, 12.555], [1.607, 6.393, 13.538], [4.953, 7.596, 11.472], [11.861, 8.849, 8.548], [12.541, 6.88, 5.725], [1.286, 1.021, 2.423], [13.521, 8.868, 1.718]]}}, "run_times": ["melt and quench on a learned NEP in LAMMPS, and an anneal on PET-MAD-S 1.6, 6 runs (98 to 102 atoms): 1,529 to 1,783 s each on 4 vCPUs (AMD EPYC).", "r²SCAN+rVV10 relaxation in VASP, 6 runs (98 to 102 atoms): 498 to 1,572 s each on 16 vCPUs (AMD EPYC).", "r²SCAN response to a field in VASP, 3 runs (98 to 102 atoms): 1,123 to 2,366 s each on 16 vCPUs (AMD EPYC, Intel Xeon).", "r²SCAN+rVV10 force constants in VASP, 3 runs (98 to 102 atoms): 425 to 597 s each on 16 vCPUs (AMD EPYC, Intel Xeon).", "r²SCAN+rVV10 elastic constants in VASP, 6 runs (98 to 102 atoms): 703 to 1,461 s each on 16 vCPUs (AMD EPYC, Intel Xeon).", "HSE06 levels in VASP, 4 runs (98 to 102 atoms): 175 to 240 s each on 16 vCPUs (AMD EPYC).", "r²SCAN optical spectrum in VASP, 4 runs (98 to 102 atoms): 309 to 824 s each on 16 vCPUs (AMD EPYC, Intel Xeon).", "r²SCAN response to a field in VASP, with no result: 129 s on 16 vCPUs (AMD EPYC)."]}